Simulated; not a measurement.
{"formula": "C14H20CoN8O8", "space_group": "P-1", "property": "electric field gradients and quadrupole couplings", "method": {"name": "r²SCAN+rVV10", "program": "dft", "known_error": "In our tests on 74 crystals, none a known magnet or with a U, 83 quadrupole couplings lay typically 10% from the measured ones, but small ones can be far off, and in four salts with nearly degenerate d orbitals Fe's Mössbauer splittings were mostly 1.6 to 3 times too large."}, "notes": ["The gradients are for atoms at rest. Vzz is the tensor's principal value of largest size. A coupling is the size of eQVzz/h, for the isotope's tabulated quadrupole moment Q (Stone, IAEA, INDC(NDS)-0833, 2021). A site's number counts its element's sites in the structure's order.", "The gradients are those of the magnetic state, whose order, uneven filling of the orbitals or slight distortion can give a site a gradient or an asymmetry that the structure's symmetry forbids. Where it makes a site's atoms differ, the largest is given. An NQR line leaves out the hyperfine field of that order, which would split it.", "Our tests had no ²H, and no ¹⁴N in a molecule. Where water or a CH₃, NH₃ or NH₄ group turns, a measured coupling is an average, and can be far smaller.", "The remaining notes are on the crystal's structure and ground state.", "r²SCAN makes azides too stable beside N₂. So an azide can seem stable though the real one would release energy by giving off N₂.", "Without a U, the gap in r²SCAN+rVV10 of a compound with moments on an open d shell can be several times too narrow.", "r²SCAN+rVV10 can choose the wrong magnetic order, or give one to a crystal that really has none."], "caution": "Some of these results are doubtful; see the notes after them.", "values": {"sites": {"Co": {"Vzz_1e21_V_per_m2": 10.8, "asymmetry": 0.11, "Vzz_axis": "at 55° to its shortest bond (to O)", "isotope": "59Co", "quadrupole_coupling_size_MHz": 109, "highest_NQR_line_MHz": 23.4}, "C1": {"Vzz_1e21_V_per_m2": 3.43, "asymmetry": 0.2}, "C2": {"Vzz_1e21_V_per_m2": -3.7, "asymmetry": 0.61}, "C3": {"Vzz_1e21_V_per_m2": 4.9, "asymmetry": 0.16}, "C4": {"Vzz_1e21_V_per_m2": 3.44, "asymmetry": 0.13}, "C5": {"Vzz_1e21_V_per_m2": -3.75, "asymmetry": 0.71}, "C6": {"Vzz_1e21_V_per_m2": 2.65, "asymmetry": 0.25}, "C7": {"Vzz_1e21_V_per_m2": 4.0, "asymmetry": 0.5}, "O1": {"Vzz_1e21_V_per_m2": -13.7, "asymmetry": 0.69, "isotope": "17O", "quadrupole_coupling_size_MHz": 8.48, "highest_NQR_line_MHz": 2.36}, "O2": {"Vzz_1e21_V_per_m2": -12.5, "asymmetry": 0.6, "isotope": "17O", "quadrupole_coupling_size_MHz": 7.75, "highest_NQR_line_MHz": 2.19}, "O3": {"Vzz_1e21_V_per_m2": -13.0, "asymmetry": 0.81, "isotope": "17O", "quadrupole_coupling_size_MHz": 8.02, "highest_NQR_line_MHz": 2.19}, "O4": {"Vzz_1e21_V_per_m2": -12.8, "asymmetry": 0.57, "isotope": "17O", "quadrupole_coupling_size_MHz": 7.91, "highest_NQR_line_MHz": 2.25}, "N1": {"Vzz_1e21_V_per_m2": -1.19, "asymmetry": 0.24, "isotope": "14N", "quadrupole_coupling_size_MHz": 0.589, "highest_NQR_line_MHz": 0.477}, "N2": {"Vzz_1e21_V_per_m2": 5.33, "asymmetry": 0.07, "isotope": "14N", "quadrupole_coupling_size_MHz": 2.64, "highest_NQR_line_MHz": 2.02}, "N3": {"Vzz_1e21_V_per_m2": 2.72, "asymmetry": 0.69, "isotope": "14N", "quadrupole_coupling_size_MHz": 1.34, "highest_NQR_line_MHz": 1.24}, "N4": {"Vzz_1e21_V_per_m2": -2.2, "asymmetry": 0.15, "isotope": "14N", "quadrupole_coupling_size_MHz": 1.09, "highest_NQR_line_MHz": 0.856}, "H1": {"Vzz_1e21_V_per_m2": 2.89, "asymmetry": 0.16, "isotope": "2H", "quadrupole_coupling_size_MHz": 0.2, "highest_NQR_line_MHz": 0.158}, "H2": {"Vzz_1e21_V_per_m2": 2.81, "asymmetry": 0.05, "isotope": "2H", "quadrupole_coupling_size_MHz": 0.194, "highest_NQR_line_MHz": 0.148}, "H3": {"Vzz_1e21_V_per_m2": 3.64, "asymmetry": 0.13, "isotope": "2H", "quadrupole_coupling_size_MHz": 0.251, "highest_NQR_line_MHz": 0.197}, "H4": {"Vzz_1e21_V_per_m2": 2.73, "asymmetry": 0.06, "isotope": "2H", "quadrupole_coupling_size_MHz": 0.188, "highest_NQR_line_MHz": 0.144}, "H5": {"Vzz_1e21_V_per_m2": 2.84, "asymmetry": 0.03, "isotope": "2H", "quadrupole_coupling_size_MHz": 0.196, "highest_NQR_line_MHz": 0.149}, "H6": {"Vzz_1e21_V_per_m2": 3.12, "asymmetry": 0.15, "isotope": "2H", "quadrupole_coupling_size_MHz": 0.216, "highest_NQR_line_MHz": 0.17}, "H7": {"Vzz_1e21_V_per_m2": 2.63, "asymmetry": 0.08, "isotope": "2H", "quadrupole_coupling_size_MHz": 0.182, "highest_NQR_line_MHz": 0.14}, "H8": {"Vzz_1e21_V_per_m2": 3.64, "asymmetry": 0.12, "isotope": "2H", "quadrupole_coupling_size_MHz": 0.251, "highest_NQR_line_MHz": 0.196}, "H9": {"Vzz_1e21_V_per_m2": 2.51, "asymmetry": 0.12, "isotope": "2H", "quadrupole_coupling_size_MHz": 0.173, "highest_NQR_line_MHz": 0.135}, "H10": {"Vzz_1e21_V_per_m2": 2.63, "asymmetry": 0.08, "isotope": "2H", "quadrupole_coupling_size_MHz": 0.182, "highest_NQR_line_MHz": 0.14}}}, "structure": {"cell": {"a": 7.264, "b": 7.521, "c": 8.484, "alpha": 92.21, "beta": 92.85, "gamma": 93.43}, "sites": [["Co", "1a", 0, 0, 0], ["C", "2i", 0.1953, 0.5826, 0.3296], ["C", "2i", 0.2607, 0.7521, 0.3771], ["C", "2i", 0.3142, 0.4694, 0.259], ["C", "2i", 0.3748, 0.5911, 0.8433], ["C", "2i", 0.4415, 0.3029, 0.7043], ["C", "2i", 0.4972, 0.5268, 0.241], ["C", "2i", 0.5004, 0.9896, 0.4104], ["O", "2i", 0.0339, 0.2738, 0.0118], ["O", "2i", 0.2085, 0.5342, 0.8466], ["O", "2i", 0.2817, 0.9872, 0.0779], ["O", "2i", 0.4443, 0.7357, 0.905], ["N", "2i", 0.0083, 0.0958, 0.3281], ["N", "2i", 0.0872, 0.9851, 0.7709], ["N", "2i", 0.101, 0.1722, 0.4281], ["N", "2i", 0.4396, 0.8052, 0.3605], ["H", "2i", 0.0626, 0.6577, 0.9393], ["H", "2i", 0.052, 0.5418, 0.344], ["H", "2i", 0.0968, 0.3484, 0.9371], ["H", "2i", 0.1749, 0.8499, 0.4273], ["H", "2i", 0.2636, 0.3381, 0.2151], ["H", "2i", 0.3335, 0.896, 0.0092], ["H", "2i", 0.3011, 0.2478, 0.7127], ["H", "2i", 0.3617, 0.0957, 0.0744], ["H", "2i", 0.3621, 0.9841, 0.6331], ["H", "2i", 0.4036, 0.0766, 0.3554]], "relaxed_in": "r²SCAN+rVV10", "starting_structure": "a measured one from the Crystallography Open Database"}, "ground_state": {"method": "r²SCAN+rVV10", "program": "dft", "energy_above_hull_meV_per_atom": 244, "magnetic_order": "ferromagnetic", "kind_of_order_is_decided_in_this_method": false}, "notes_on_the_results": {"notes": ["By Löwdin's projections, Co's d orbitals hold 7.27 electrons, and dxy + dx²−y² − (dxz + dyz)/2 − dz² is +0.39, with z along the axis of Vzz. These counts move charge from anions to cations, so they compare only between sites with like neighbours, and to about 0.03 electron. A positive imbalance makes Vzz more positive, but uneven p orbitals, which aren't counted, often outweigh it.", "Where the asymmetry is near 1, Vzz's sign and axis say little.", "The remaining notes are on the crystal's structure and ground state.", "Its volume ends 6% smaller than in the measured structure from which it began. The calculation leaves out thermal and zero-point expansion.", "The magnetic order is undecided, since the lowest states are too close to rank with confidence. The spins lie 7.3 Å or more apart and hardly couple, so they would be paramagnetic at all but the lowest temperatures."]}, "run_times": {"this_property": ["r²SCAN+rVV10 single point with electric field gradients (51 atoms, 96 k-points, spin-polarised): 2.6 min on 16 vCPUs (Intel Xeon).", "r²SCAN+rVV10 single point (51 atoms, 96 k-points, spin-polarised): 2.8 min on 16 vCPUs (Intel Xeon).", "Together these used 86 vCPU-minutes."]}}